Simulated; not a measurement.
{"formula": "Y2CoIrSi4", "space_group": "Amm2", "property": "electric field gradients and quadrupole couplings", "method": {"name": "r²SCAN", "program": "dft", "known_error": "These runs use's own PAW data, which differ from the ground state's."}, "notes": ["The gradients are for atoms at rest. Vzz is the tensor's principal value of largest size. A coupling is the size of eQVzz/h, for the isotope's tabulated quadrupole moment Q (Stone, IAEA, INDC(NDS)-0833, 2021). A site's number counts its element's sites in the structure's order.", "Spin–orbit coupling is left out, which can move the gradients at and beside Ir. In our tests it moved some heavy elements' by next to nothing, and Bi's in Bi₂Se₃ by over half.", "The remaining notes are on the crystal's structure and ground state.", "r²SCAN puts the magnetic metals Cr, Fe and Co too low in energy beside many of their compounds, so one that has been made can seem unstable, most of all where that element is among its competing phases."], "caution": "Some of these results are doubtful; see the notes after them.", "structure": {"cell": {"a": 4.034, "b": 4.074, "c": 16.513}, "sites": [["Y", "2a", 0, 0, 0], ["Y", "2b", 0.5, 0, 0.212], ["Co", "2a", 0, 0, 0.7822], ["Ir", "2b", 0.5, 0, 0.4269], ["Si", "2a", 0, 0, 0.3473], ["Si", "2a", 0, 0, 0.6491], ["Si", "2b", 0.5, 0, 0.5683], ["Si", "2b", 0.5, 0, 0.8475]], "relaxed_in": "r²SCAN", "starting_structure": "a calculated one from the Open Quantum Materials Database"}, "values": {"sites": {"Y1": {"Vzz_1e21_V_per_m2": 4.51, "asymmetry": 0.0}, "Y2": {"Vzz_1e21_V_per_m2": 3.36, "asymmetry": 0.11}, "Co": {"Vzz_1e21_V_per_m2": 1.28, "asymmetry": 0.92, "isotope": "59Co", "quadrupole_coupling_size_MHz": 13.0, "highest_NQR_line_MHz": 2.54}, "Ir": {"Vzz_1e21_V_per_m2": -8.29, "asymmetry": 0.13, "Vzz_axis": "along c (towards a neighbouring Si)", "isotope": "191Ir", "quadrupole_coupling_size_MHz": 164, "highest_NQR_line_MHz": 82.0}, "Si1": {"Vzz_1e21_V_per_m2": -1.71, "asymmetry": 0.53}, "Si2": {"Vzz_1e21_V_per_m2": -2.91, "asymmetry": 0.98}, "Si3": {"Vzz_1e21_V_per_m2": 2.75, "asymmetry": 0.85}, "Si4": {"Vzz_1e21_V_per_m2": 1.91, "asymmetry": 0.69}}}, "ground_state": {"method": "r²SCAN", "program": "dft", "energy_above_hull_meV_per_atom": 22, "magnetic_order": "none"}, "notes_on_the_results": {"notes": ["By Löwdin's projections in the DFT code, Ir's d orbitals hold 8.19 electrons, and dxy + dx²−y² − (dxz + dyz)/2 − dz² is +0.04, with z along the axis of Vzz. These counts move charge from anions to cations, so they compare only between sites with like neighbours, and to about 0.03 electron. A positive imbalance makes Vzz more positive, but uneven p orbitals, which aren't counted, often outweigh it.", "The gradient at Ir is less sure than the known error says.", "At Y1, Y2, Co, Si1, Si2, Si3 and Si4, a coarser mesh of k-points may change the gradient by up to a quarter, or by 0.04 × 10²¹ V/m² where it is small.", "Where the asymmetry is near 1, Vzz's sign and axis say little."]}, "run_times": {"this_property": ["r²SCAN single point with electric field gradients (8 atoms, 2,940 k-points): 1.8 min on 4 vCPUs (Intel Xeon).", "r²SCAN single point with electric field gradients on a coarser k-mesh as a check (8 atoms, 1,440 k-points): 33 s on 4 vCPUs (Intel Xeon).", "r²SCAN single point (8 atoms, 630 k-points): 31 s on 4 vCPUs (AMD EPYC).", "Together these used 11 vCPU-minutes."]}}